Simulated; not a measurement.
{"series": "The ions of TiH₂₋ₙFₙ, in the gas", "what_changes": "the number of H ligands that F replaces, n", "about": "These values are gathered from the members' own records, and the series may have further members that aren't given here. A pair of members is compared in the methods that have both. The methods disagree on it if two put it in opposite orders, each by more than any stated margin, and it's otherwise too close to tell if one is within that margin. Signs are counted likewise. A percentage is null where the mean size is within the margin. Agreement between methods doesn't show that they're right.", "quantities": [{"quantity": "the vertical ionisation energy, in eV", "methods_and_checks": ["Single points in PySCF, in a triple-zeta basis with diffuse functions (quadruple zeta for CCSD(T)), on ωB97X-D3(BJ) structures, with a shared spin–orbit shift and, unless the value is vertical, zero-point energy. A member may never have been made. The check that follows covers only the members that are marked as within it. On 24 measured vertical ionisation energies of transition metals' compounds (d⁰ and d¹⁰ halides and oxides, metallocenes and two carbonyls), ωB97M-V is off by a mean of 0.22 eV (2.3%), which passes the limit of 5% that was set beforehand, as do its trends."], "members": [{"member": "TiH2", "ωB97M-V": 7.67, "PBE0-D3(BJ)": 7.71, "r²SCAN-D4": 7.73, "B2GP-PLYP-D3(BJ)": 7.75, "CCSD(T)": 7.68}, {"member": "TiHF", "ωB97M-V": 7.84, "PBE0-D3(BJ)": 7.9, "r²SCAN-D4": 7.88, "B2GP-PLYP-D3(BJ)": 7.88, "CCSD(T)": 7.85}, {"member": "TiF2", "note": "It's within the check.", "ωB97M-V": 8.05, "PBE0-D3(BJ)": 8.13, "r²SCAN-D4": 8.08, "B2GP-PLYP-D3(BJ)": 8.08, "CCSD(T)": 8.08}], "agreement": {"margin": 0.05, "all methods": {"on_each_member's_sign": {"agree": 3, "disagree": 0}, "on_each_pair's_order": {"agree": 3, "disagree": 0}}, "PBE0-D3(BJ) against ωB97M-V": {"on_each_member's_sign": {"agree": 3, "disagree": 0}, "on_each_pair's_order": {"agree": 3, "disagree": 0}, "mean_difference": 0.06, "mean_absolute_difference_as_percent_of_the_mean_size": 0.8, "mean_absolute_difference_in_changes_between_members_as_percent_of_their_mean_size": 10.5}, "r²SCAN-D4 against ωB97M-V": {"on_each_member's_sign": {"agree": 3, "disagree": 0}, "on_each_pair's_order": {"agree": 3, "disagree": 0}, "mean_difference": 0.0433, "mean_absolute_difference_as_percent_of_the_mean_size": 0.6, "mean_absolute_difference_in_changes_between_members_as_percent_of_their_mean_size": 7.9}, "B2GP-PLYP-D3(BJ) against ωB97M-V": {"on_each_member's_sign": {"agree": 3, "disagree": 0}, "on_each_pair's_order": {"agree": 3, "disagree": 0}, "mean_difference": 0.05, "mean_absolute_difference_as_percent_of_the_mean_size": 0.6, "mean_absolute_difference_in_changes_between_members_as_percent_of_their_mean_size": 13.2}, "CCSD(T) against ωB97M-V": {"on_each_member's_sign": {"agree": 3, "disagree": 0}, "on_each_pair's_order": {"agree": 3, "disagree": 0}, "mean_difference": 0.0167, "mean_absolute_difference_as_percent_of_the_mean_size": 0.2, "mean_absolute_difference_in_changes_between_members_as_percent_of_their_mean_size": 5.3}}}, {"quantity": "the adiabatic ionisation energy, in eV", "methods_and_checks": ["Single points in PySCF, in a triple-zeta basis with diffuse functions (quadruple zeta for CCSD(T)), on ωB97X-D3(BJ) structures, with a shared spin–orbit shift and, unless the value is vertical, zero-point energy. A member may never have been made. Each ion has the lowest form that any start reached. Other isomers weren't searched for, and may lie lower. The check that follows covers only the members that are marked as within it. On 23 measured adiabatic ionisation energies of transition metals' compounds (small oxides, carbonyls, Cp compounds and three monofluorides), ωB97M-V is off by a mean of 0.22 eV (2.9%), which passes the limit of 5% that was set beforehand, as do its trends."], "members": [{"member": "TiH2", "note": "TiH2⁺ has 1 new H–H contact at a bonding distance (0.77 Å). So this value isn't comparable with an intact ion's.", "ωB97M-V": 6.9, "PBE0-D3(BJ)": 6.86, "r²SCAN-D4": 6.9, "B2GP-PLYP-D3(BJ)": 6.82, "CCSD(T)": 7.11}, {"member": "TiHF", "ωB97M-V": 7.61, "PBE0-D3(BJ)": 7.65, "r²SCAN-D4": 7.64, "B2GP-PLYP-D3(BJ)": 7.65, "CCSD(T)": 7.61}, {"member": "TiF2", "ωB97M-V": 7.85, "PBE0-D3(BJ)": 7.89, "r²SCAN-D4": 7.87, "B2GP-PLYP-D3(BJ)": 7.89, "CCSD(T)": 7.88}], "agreement": {"margin": 0.05, "all methods": {"on_each_member's_sign": {"agree": 3, "disagree": 0}, "on_each_pair's_order": {"agree": 3, "disagree": 0}}, "PBE0-D3(BJ) against ωB97M-V": {"on_each_member's_sign": {"agree": 3, "disagree": 0}, "on_each_pair's_order": {"agree": 3, "disagree": 0}, "mean_difference": 0.0133, "mean_absolute_difference_as_percent_of_the_mean_size": 0.5, "mean_absolute_difference_in_changes_between_members_as_percent_of_their_mean_size": 8.4}, "r²SCAN-D4 against ωB97M-V": {"on_each_member's_sign": {"agree": 3, "disagree": 0}, "on_each_pair's_order": {"agree": 3, "disagree": 0}, "mean_difference": 0.0167, "mean_absolute_difference_as_percent_of_the_mean_size": 0.2, "mean_absolute_difference_in_changes_between_members_as_percent_of_their_mean_size": 3.2}, "B2GP-PLYP-D3(BJ) against ωB97M-V": {"on_each_member's_sign": {"agree": 3, "disagree": 0}, "on_each_pair's_order": {"agree": 3, "disagree": 0}, "mean_difference": 0.0, "mean_absolute_difference_as_percent_of_the_mean_size": 0.7, "mean_absolute_difference_in_changes_between_members_as_percent_of_their_mean_size": 12.6}, "CCSD(T) against ωB97M-V": {"on_each_member's_sign": {"agree": 3, "disagree": 0}, "on_each_pair's_order": {"agree": 3, "disagree": 0}, "mean_difference": 0.08, "mean_absolute_difference_as_percent_of_the_mean_size": 1.1, "mean_absolute_difference_in_changes_between_members_as_percent_of_their_mean_size": 22.1}}}, {"quantity": "the adiabatic electron affinity, in eV", "methods_and_checks": ["Single points in PySCF, in a triple-zeta basis with diffuse functions (quadruple zeta for CCSD(T)), on ωB97X-D3(BJ) structures, with a shared spin–orbit shift and, unless the value is vertical, zero-point energy. A member may never have been made. Each ion has the lowest form that any start reached. Other isomers weren't searched for, and may lie lower. The check that follows covers only the members that are marked as within it. On 36 measured adiabatic electron affinities of transition metals' compounds (mostly oxides and carbonyls, with only two halides), ωB97M-V is off by a mean of 0.20 eV (9.8%), which passes the limit of 12% that was set beforehand, as do its trends."], "members": [{"member": "TiH2", "note": "It's within the check. The doublet of TiH2⁻ lies too close to its quartet to be sure of its spin.", "ωB97M-V": 0.54, "PBE0-D3(BJ)": 0.66, "r²SCAN-D4": 0.68, "B2GP-PLYP-D3(BJ)": 0.51, "CCSD(T)": 0.59}, {"member": "TiHF", "note": "The quartet of TiHF⁻ lies too close to its doublet to be sure of its spin. In ωB97M-V, TiHF⁻ is a mixture of spins (⟨S²⟩ is 1.05, against 0.75 for a pure doublet), and no energy is corrected for that.", "ωB97M-V": 0.67, "PBE0-D3(BJ)": 0.65, "r²SCAN-D4": 0.65, "B2GP-PLYP-D3(BJ)": 0.56, "CCSD(T)": 0.75}, {"member": "TiF2", "ωB97M-V": 1.07, "PBE0-D3(BJ)": 0.84, "r²SCAN-D4": 0.83, "B2GP-PLYP-D3(BJ)": 0.99, "CCSD(T)": 1.1}], "agreement": {"margin": 0.05, "all methods": {"on_each_member's_sign": {"agree": 3, "disagree": 0}, "on_each_pair's_order": {"agree": 2, "disagree": 0, "too_close_to_tell": 1}}, "PBE0-D3(BJ) against ωB97M-V": {"on_each_member's_sign": {"agree": 3, "disagree": 0}, "on_each_pair's_order": {"agree": 2, "disagree": 0, "too_close_to_tell": 1}, "mean_difference": -0.0433, "mean_absolute_difference_as_percent_of_the_mean_size": 16.2, "mean_absolute_difference_in_changes_between_members_as_percent_of_their_mean_size": 66.0}, "r²SCAN-D4 against ωB97M-V": {"on_each_member's_sign": {"agree": 3, "disagree": 0}, "on_each_pair's_order": {"agree": 2, "disagree": 0, "too_close_to_tell": 1}, "mean_difference": -0.04, "mean_absolute_difference_as_percent_of_the_mean_size": 17.5, "mean_absolute_difference_in_changes_between_members_as_percent_of_their_mean_size": 71.7}, "B2GP-PLYP-D3(BJ) against ωB97M-V": {"on_each_member's_sign": {"agree": 3, "disagree": 0}, "on_each_pair's_order": {"agree": 2, "disagree": 0, "too_close_to_tell": 1}, "mean_difference": -0.0733, "mean_absolute_difference_as_percent_of_the_mean_size": 9.6, "mean_absolute_difference_in_changes_between_members_as_percent_of_their_mean_size": 15.1}, "CCSD(T) against ωB97M-V": {"on_each_member's_sign": {"agree": 3, "disagree": 0}, "on_each_pair's_order": {"agree": 3, "disagree": 0}, "mean_difference": 0.0533, "mean_absolute_difference_as_percent_of_the_mean_size": 7.0, "mean_absolute_difference_in_changes_between_members_as_percent_of_their_mean_size": 9.4}}}, {"quantity": "the peak of the total cross section for ionisation by electrons, in Å²", "methods_and_checks": ["The binary-encounter-Bethe (BEB) model, on PySCF's Hartree–Fock orbitals with its threshold moved to DFT's ionisation energy, or on G₀W₀'s levels from ωB97X-D3(BJ). Both have core potentials beyond Ne. On 1 measured peak cross section of a transition metal's compound, BEB on Hartree–Fock's levels is off by 0.30 Å² (2.0%), but that is too few to judge."], "members": [{"member": "TiH2", "BEB on Hartree–Fock's levels": 5.47, "BEB on G₀W₀'s levels": 5.83}, {"member": "TiHF", "BEB on Hartree–Fock's levels": 5.14, "BEB on G₀W₀'s levels": 5.96}, {"member": "TiF2", "BEB on Hartree–Fock's levels": 5.23, "BEB on G₀W₀'s levels": 6.34}], "agreement": {"BEB on G₀W₀'s levels against BEB on Hartree–Fock's levels": {"on_each_member's_sign": {"agree": 3, "disagree": 0}, "on_each_pair's_order": {"agree": 1, "disagree": 2}, "mean_difference": 0.763, "mean_absolute_difference_as_percent_of_the_mean_size": 14.5, "mean_absolute_difference_in_changes_between_members_as_percent_of_their_mean_size": 227.3}}}, {"quantity": "the mean static electronic polarisability, in Å³", "methods_and_checks": ["ωB97M-V without its VV10 term, in PySCF, with all electrons in x2c-TZVPPall and diffuse functions. The polarisability is the electronic part alone, from the dipole in small static fields. The check that follows covers only the members that are marked as within it. On 16 measured polarisabilities (of hydrides, halides, three metallocenes and OsO4), ωB97M-V is off by a mean of 0.31 Å³ (3.6%), which passes the limit of 6% that was set beforehand, as do its trends."], "members": [{"member": "TiH2", "ωB97M-V": 8.72}, {"member": "TiHF", "ωB97M-V": 8.53}, {"member": "TiF2", "ωB97M-V": 7.92}]}]}